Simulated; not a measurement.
{"formula": "MgRh14Ir", "space_group": "P4/mmm", "property": "electric field gradients and quadrupole couplings", "method": {"name": "r²SCAN", "program": "dft", "known_error": "These runs use's own PAW data, which differ from the ground state's."}, "notes": ["The gradients are for atoms at rest. Vzz is the tensor's principal value of largest size. A coupling is the size of eQVzz/h, for the isotope's tabulated quadrupole moment Q (Stone, IAEA, INDC(NDS)-0833, 2021). A site's number counts its element's sites in the structure's order.", "Spin–orbit coupling is left out, which can move the gradients at and beside Ir. In our tests it moved some heavy elements' by next to nothing, and Bi's in Bi₂Se₃ by over half."], "caution": "Some of these results are doubtful; see the notes after them.", "structure": {"cell": {"a": 5.383, "c": 7.642}, "sites": [["Mg", "1a", 0, 0, 0], ["Rh", "1b", 0, 0, 0.5], ["Rh", "1d", 0.5, 0.5, 0.5], ["Rh", "2e", 0, 0.5, 0.5], ["Rh", "2f", 0, 0.5, 0], ["Rh", "8r", 0.2522, 0.2522, 0.2526], ["Ir", "1c", 0.5, 0.5, 0]], "relaxed_in": "r²SCAN", "starting_structure": "a calculated one from the Alexandria database"}, "values": {"sites": {"Mg": {"Vzz_1e21_V_per_m2": -0.1, "asymmetry": 0.0, "isotope": "25Mg", "quadrupole_coupling_size_MHz": 0.464, "highest_NQR_line_MHz": 0.139}, "Rh1": {"Vzz_1e21_V_per_m2": -0.59, "asymmetry": 0.0}, "Rh2": {"Vzz_1e21_V_per_m2": 3.21, "asymmetry": 0.0}, "Rh3": {"Vzz_1e21_V_per_m2": null}, "Rh4": {"Vzz_1e21_V_per_m2": 3.29, "asymmetry": 0.68}, "Rh5": {"Vzz_1e21_V_per_m2": 1.06, "asymmetry": 0.46}, "Ir": {"Vzz_1e21_V_per_m2": 2.04, "asymmetry": 0.0, "Vzz_axis": "along c", "isotope": "191Ir", "quadrupole_coupling_size_MHz": 40.3, "highest_NQR_line_MHz": 20.2}}}, "ground_state": {"method": "r²SCAN", "program": "dft", "energy_above_hull_meV_per_atom": 17, "magnetic_order": "none"}, "notes_on_the_results": {"notes": ["In 10²¹ V/m², Vzz comes out as −0.72 (asymmetry 0.77) at Rh3. That isn't given as a value, since it changes much with the k-points.", "At Ir, a coarser mesh of k-points changes the gradient by 14%.", "By Löwdin's projections in the DFT code, Ir's d orbitals hold 7.82 electrons, and dxy + dx²−y² − (dxz + dyz)/2 − dz² is +0.02, with z along the axis of Vzz. These counts move charge from anions to cations, so they compare only between sites with like neighbours, and to about 0.03 electron. A positive imbalance makes Vzz more positive, but uneven p orbitals, which aren't counted, often outweigh it.", "The gradient at Ir is less sure than the known error says.", "At Mg, Rh1, Rh2, Rh4 and Rh5, a coarser mesh of k-points may change the gradient by up to a quarter, or by 0.04 × 10²¹ V/m² where it is small."]}, "run_times": {"this_property": ["r²SCAN single point with electric field gradients (16 atoms, 864 k-points): 2.5 min on 4 vCPUs (Intel Xeon).", "r²SCAN single point with electric field gradients on a coarser k-mesh as a check (16 atoms, 392 k-points): 28 s on 4 vCPUs (Intel Xeon).", "r²SCAN single point (16 atoms, 972 k-points): 26 s on 16 vCPUs (Intel Xeon).", "Together these used 19 vCPU-minutes."]}}